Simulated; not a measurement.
{"formula": "YHf2Cu6", "space_group": "P6/mmm", "property": "orbital make-up of the electronic states", "method": {"name": "r²SCAN, with Löwdin's projections of the states", "program": "our DFT code", "known_error": "In our tests on 61 crystals, our DFT code and VASP agreed within 0.05 eV on a centre and 1 point on a share nine times in ten, but another choice of orbitals often changes a share by 10 to 60% of itself, and typically moves a centre by 0.1 eV, or by 0.3 for an early metal's d and 0.7 for a metal's p."}, "notes": ["Our DFT code projects the states on free atoms' orbitals, made orthogonal by Löwdin's method, and our own script averages over energy, so counts and shares are approximate.", "A shell's centre is the mean energy of the middle 80% of its filled states, over all its element's atoms, and its marks are the means around their 10% and 90% points. Its count includes its share of the bonds, so a formally empty shell has one too.", "Energies are from the Fermi level, and states are counted down to −12 eV, or −17 for Y 4d and Hf 5d. A shell may have gaps between its marks, so its centre is a mean and needn't be a level. Weight in a distant band can pull a mark far out, and the centre too.", "Densities of states are of both spins, and are converged to about 5%, except beside narrow peaks and in dips. Those at the Fermi level are averaged over about 0.1 eV, so beside a steep edge they take in its tail.", "The rest of the states lies in shells that aren't named, such as most elements' outer s, or in no orbital, as between the atoms. Most metals' empty p shells aren't projected on, so their neighbours' counts and shares take in part of that weight.", "The d shell of Y is wide enough to take in part of the neighbours' states, so its weight in the filled states and at the Fermi level can be too high.", "These states are calculated without spin–orbit coupling, which would split Hf 5d."], "values": {"filled_shells": {"Y 4d": {"electrons_per_atom": 2.5, "centre_eV": -2.41, "lower_mark_eV": -5.1, "upper_mark_eV": -0.3}, "Hf 5d": {"electrons_per_atom": 3.2, "centre_eV": -2.41, "lower_mark_eV": -5.0, "upper_mark_eV": -0.3}, "Cu 3d": {"electrons_per_atom": 9.7, "centre_eV": -3.35, "lower_mark_eV": -4.3, "upper_mark_eV": -2.4}}, "states_at_the_fermi_level_per_eV_per_atom": 0.59, "mean_states_per_eV_per_atom_in_ranges_from_the_fermi_level": {"−1.5 to 0 eV": 0.52, "−0.3 to 0 eV": 0.54, "0 to 0.3 eV": 0.6, "0 to 1.5 eV": 0.63}, "shares_at_the_fermi_level_percent": {"Hf 5d": 44, "Y 4d": 19, "Cu 3d": 11, "the rest": 27}, "states_at_the_fermi_level_per_eV_per_atom_of_its_element": {"Y 4d": 1.0, "Hf 5d": 1.18, "Cu 3d": 0.096}}, "structure": {"cell": {"a": 7.325, "c": 3.042}, "sites": [["Y", "1a", 0, 0, 0], ["Hf", "2c", "1/3", "2/3", 0], ["Cu", "6k", 0.3378, 0, 0.5]], "relaxed_in": "r²SCAN", "starting_structure": "a calculated one from the Alexandria database"}, "ground_state": {"method": "r²SCAN", "program": "our DFT code", "energy_above_hull_meV_per_atom": 82, "magnetic_order": "none"}, "notes_on_the_results": {"notes": ["Within 1.5 eV of the Fermi level the density of states, per eV and atom and averaged over about 0.1 eV, is highest (0.86) at +0.70 eV. Within 1.5 eV of the Fermi level it is lowest (0.43) at −1.15 eV."]}, "run_times": {"this_property": ["Our DFT code, r²SCAN single point with density of states (9 atoms, 432 k-points, 2,662-point k-mesh for the density of states): 16 s on 16 vCPUs (Intel Xeon)."]}}